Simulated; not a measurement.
{"formula": "BiPaTe4", "space_group": "P2/m", "property": "effective masses", "method": {"name": "r²SCAN+rVV10 without spin–orbit coupling or phonons, as the bare bands' conductivity masses, averaged over each edge's carriers at 300 K", "program": "The DFT code and BoltzTraP2 26.3.1"}, "notes": ["The layers lie in the ab plane.", "A carrier's mass is the harmonic mean over directions.", "The distance to the next band is the least at one k-point, among the states within 0.1 eV of the edge.", "In reality an actinide's 5f bands are much changed by spin–orbit coupling and by correlation, which are left out, so the figures for any edge that is made of them are only a rough guide.", "Coordinates of k are in the reciprocal axes of the conventional cell.", "The remaining notes are on the crystal's structure and ground state.", "Few compounds of Pa have been made, so a missing competing phase is likelier than usual.", "Without spin–orbit coupling, the gap in r²SCAN+rVV10 of a compound of Pb, Bi or Po can be far wider than the real one, as it is in PbTe and Bi₂Te₃.", "With spin–orbit coupling a gap in r²SCAN+rVV10 is usually too narrow, so it needn't be nearer the real one than the gap without."], "caution": "Some of these results are doubtful; see the notes after them.", "structure": {"cell": {"a": 7.529, "b": 4.387, "c": 7.292, "beta": 110.31}, "sites": [["Bi", "1a", 0, 0, 0], ["Pa", "1e", 0.5, 0.5, 0], ["Te", "2m", 0.2602, 0, 0.7439], ["Te", "2n", 0.2686, 0.5, 0.2578]], "relaxed_in": "r²SCAN+rVV10", "starting_structure": "a calculated one from the Alexandria database"}, "values": {"electron_mass_mₑ": 4.3, "electron_masses_by_direction_mₑ": {"along a": 2.4, "along b": 3.9, "normal to the ab plane": 42}, "electron_mass_within_layers_mₑ": 3.0, "electron_density_of_states_mass_mₑ": 6.5, "effective_density_of_conduction_states_at_300_K_per_cm3": 4.1e+20, "conduction_bottom_at": "zone-boundary point k = (0.5, 0.5, 0)", "distance_to_the_next_conduction_band_eV": 0.03, "hole_mass_mₑ": 0.77, "hole_masses_by_direction_mₑ": {"along b": 0.52, "at 5° from [101]": 0.59, "at 7° from [10−1]": 3.5}, "hole_mass_within_layers_mₑ": 0.71, "hole_density_of_states_mass_mₑ": 3.4, "effective_density_of_valence_states_at_300_K_per_cm3": 1.5e+20, "valence_top_at": "near k = (0, 0.15, 0.5)", "distance_to_the_next_valence_band_eV": 0.13}, "ground_state": {"method": "r²SCAN+rVV10", "program": "dft", "energy_above_hull_meV_per_atom": 46, "magnetic_order": "none"}, "notes_on_the_results": {"notes": ["The valence band comes within 0.02 eV of its top at a point near k = (0.5, 0.13, 0) too.", "HSE06 puts the valence top at zone-boundary point k = (0, 0.5, 0), so the holes' masses may differ from these."], "on_the_method": {"known_error": "We have no test on bands as narrow as its electrons', whose masses depend strongly on the functional, and whose real carriers often hop as small polarons."}}, "run_times": {"this_property": ["r²SCAN+rVV10 single point with band energies, 2 runs (6 atoms, 96 k-points): 16 s (bands at 1 k-point) and 24 s (bands at 72 k-points) on 4 vCPUs (Intel Xeon).", "r²SCAN+rVV10 single point with band energies, 4 runs (6 atoms, 96 k-points): from 6 s (bands at 274 k-points) to 17 s (bands at 294 k-points) on 16 vCPUs, summing to 42 s.", "BoltzTraP2, band interpolation and Boltzmann transport (6 atoms, 8 bands, 600 irreducible k-points): 10 s on 4 vCPUs (AMD EPYC).", "Together these used 15 vCPU-minutes."]}}